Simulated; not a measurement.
{"formula": "SrIr3Al2", "space_group": "P6/mmm", "property": "Mössbauer parameters", "of": {"nucleus": "193Ir"}, "method": {"name": "r²SCAN", "program": "dft", "known_error": "These runs use's own PAW data, which differ from the ground state's."}, "notes": ["Spin–orbit coupling is left out, which can move the gradients at and beside Ir. In our tests it moved some heavy elements' by next to nothing, and Bi's in Bi₂Se₃ by over half.", "The line was fitted to shifts from −2.26 to +0.26 mm/s, so one outside that range may be further off."], "values": {"sites": {"Ir": {"isomer_shift_mm_per_s": 0.32, "quadrupole_splitting_mm_per_s": -3.17, "Vzz_1e21_V_per_m2": -19.9, "asymmetry": 0.44, "Vzz_axis": "at right angles to c"}}}, "structure": {"cell": {"a": 5.648, "c": 3.826}, "sites": [["Sr", "1a", 0, 0, 0], ["Ir", "3g", 0.5, 0, 0.5], ["Al", "2c", "1/3", "2/3", 0]], "relaxed_in": "r²SCAN", "starting_structure": "a calculated one from the Alexandria database"}, "ground_state": {"method": "r²SCAN", "program": "dft", "energy_above_hull_meV_per_atom": 106, "magnetic_order": "none"}, "notes_on_the_results": {"notes": ["The parameters are for atoms at rest. Velocities are for the γ ray of 73 keV. The splitting has the sign of eQVzz, for the ground level's tabulated quadrupole moment Q of +751 mb (Stone, IAEA, INDC(NDS)-0833, 2021).", "At Ir, a coarser mesh of k-points changes the quadrupole splitting by 0.15 mm/s.", "By Löwdin's projections in the DFT code, Ir's d orbitals hold 8.18 electrons, and dxy + dx²−y² − (dxz + dyz)/2 − dz² is +0.33, with z along the axis of Vzz. These counts move charge from anions to cations, so they compare only between sites with like neighbours, and to about 0.03 electron. A positive imbalance makes Vzz more positive, but uneven p orbitals, which aren't counted, often outweigh it.", "The isomer shift is against Ir metal, from the density at the nucleus by a straight line that is fitted to the measured shifts of 7 sites. So few sites make the known error itself unsure, and five of them are complex ions, which we calculated in salts of our own choice."]}, "run_times": {"this_property": ["r²SCAN single point with electric field gradients (6 atoms, 4,725 k-points): 92 s on 4 vCPUs (Intel Xeon).", "r²SCAN single point with electric field gradients on a coarser k-mesh as a check (6 atoms, 2,057 k-points): 19 s on 4 vCPUs (Intel Xeon).", "r²SCAN single point (6 atoms, 1,053 k-points): 13 s on 4 vCPUs (Intel Xeon).", "Together these used 8.3 vCPU-minutes."]}}